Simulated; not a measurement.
{"formula": "FePdAu", "space_group": "Cmcm", "property": "relaxed structure and formation energy", "method": {"name": "r²SCAN", "program": "our DFT code", "known_error": "On magnetic metals in our tests, it missed measured formation enthalpies by 0.08 eV per atom and volumes by 2% on average. Its competing phases and elements may have used any of our builds. Put on one zero, their energies agreed within 0.13 meV per atom in nine of ten, but about one magnetic run in fifty ended in another state."}, "notes": ["A learned potential took the relaxation's first steps, and DFT finished it. No distortion of lower symmetry was looked for, except any that an order of spins or orbitals brings, so the crystal may be unstable against one.", "The values with spin–orbit coupling rest on a further run, with no atom moved and the spins started along c. All the others leave it out. In our tests on six compounds, our DFT code and VASP differed by 0.01 eV per atom on average in the coupling's effect on the formation energy.", "The hull is built from a list of measured and predicted phases of these elements, in the same method. Most of those were relaxed by a learned potential and then loosely by DFT, which in a few left the potential's cell as it was.", "In our tests the cohesive energies of 22 transition metals missed by 0.4 eV per atom on average, and a compound carries its elements' errors in proportion.", "The states at the Fermi level are averaged over about 0.1 eV.", "The formation energy is relative to ferromagnetic bcc Fe, fcc Pd (ferromagnetic in r²SCAN, unlike the real metal; the moments lower that metal by about 10 meV per Pd atom) and fcc Au.", "Our list of phases has no other structure of this formula, so none was compared.", "r²SCAN puts the magnetic metals Cr, Fe and Co too low in energy beside many of their compounds, so one that has been made can seem unstable, most of all where that element is among its competing phases. In our tests, the formation energies of CoSb, Co₂P, Zr₂Co, HfCo₂, FeGe, FeSi and Cr₃Si lay about 0.1 to 0.2 eV per atom above measured ones, but those of Pt's alloys with Cr or Fe (CrPt₃, FePt, FePt₃ and Fe₃Pt) lay about as far below.", "r²SCAN can give a metal moments that are too large, or that the real one lacks, and can choose the wrong order."], "structure": {"cell": {"a": 3.851, "b": 11.883, "c": 3.943}, "sites": [["Fe", "4c", 0, 0.0761, 0.25], ["Pd", "4c", 0, 0.4237, 0.25], ["Au", "4c", 0, 0.7485, 0.25]], "relaxed_in": "r²SCAN", "before_relaxation": {"source": "a calculated one from the Alexandria database", "space_group": "Cmcm", "cell": {"a": 3.896, "b": 11.847, "c": 3.989}, "sites": [["Fe", "4c", 0, 0.0747, 0.25], ["Pd", "4c", 0, 0.4241, 0.25], ["Au", "4c", 0, 0.7483, 0.25]]}}, "values": {"formation_energy_eV_per_atom": -0.049, "energy_above_hull_meV_per_atom": 61, "cohesive_energy_eV_per_atom": 4.11, "band_gap_eV": 0.0, "states_at_fermi_level_per_eV_per_atom": 0.69, "unenhanced_sommerfeld_coefficient_mJ_per_K2_per_mol_of_atoms": 1.62, "density_g_per_cm3": 13.22, "volume_Å3_per_atom": 15.04, "magnetic_order": "ferromagnetic", "kind_of_order_is_decided_in_this_method": true, "net_moment_μB_per_formula_unit": 3.47, "formation_energy_with_spin_orbit_eV_per_atom": -0.06, "band_gap_with_spin_orbit_eV": 0.0, "states_at_fermi_level_with_spin_orbit_per_eV_per_atom": 0.65, "dimensions_of_bonding": 3, "is_polar": false, "nearest_neighbours_Å": {"Fe–Pd": 2.64, "Au–Au": 2.76}, "neighbours": {"Fe": "6 Pd (2 at 2.64 and 4 at 2.76 Å), 2 Fe at 2.68 Å and 4 Au (2 at 2.81 and 2 at 2.87 Å) [cuboctahedron]", "Pd": "6 Fe (2 at 2.64 and 4 at 2.76 Å), 2 Pd at 2.68 Å and 4 Au at 2.84 Å [cuboctahedron]", "Au": "4 Au at 2.76 Å, 4 Fe (2 at 2.81 and 2 at 2.87 Å) and 4 Pd at 2.84 Å [cuboctahedron]"}, "lowest_mixture_of_other_formulas": [{"formula": "FePd2Au", "space_group": "P4/mmm", "share_of_atoms": 0.513, "formation_energy_eV_per_atom": -0.16, "structure_is_from": "OQMD"}, {"formula": "Pd3Au8", "space_group": "C2/m", "share_of_atoms": 0.282, "formation_energy_eV_per_atom": -0.099, "structure_is_from": "Alexandria"}, {"formula": "Fe", "share_of_atoms": 0.205}], "energy_above_that_mixture_meV_per_atom": 61}, "run_times": {"relaxation_and_ground_state": ["The learned potential PET-OMat, first guess at the structure, which DFT may not use (6 atoms): 9 s on 4 vCPUs (AMD EPYC).", "Our DFT code, r²SCAN single point, 9 runs: from 14 s (6 atoms, 324 k-points, light settings) to 1.8 min (12 atoms, 200 k-points, spin-polarised, light settings) on 4 vCPUs (Intel Xeon), summing to 6.7 min.", "Our DFT code, r²SCAN single point, 8 runs (spin-polarised): from 10 s (12 atoms, 270 k-points, light settings) to 2.3 min (24 atoms, 324 k-points) on 16 vCPUs (Intel Xeon), summing to 5.1 min.", "Our DFT code, r²SCAN relaxation, 5 runs (spin-polarised): from 18 s (6 atoms, 400 k-points, 6 steps) to 1.8 min (24 atoms, 144 k-points, 7 steps) on 16 vCPUs (Intel Xeon), summing to 3.3 min.", "Our DFT code, r²SCAN single point (6 atoms, 324 k-points, spin-polarised, light settings): 85 s on 4 vCPUs (Intel Xeon).", "Our DFT code, r²SCAN relaxation (12 atoms, 200 k-points, spin-polarised, 12 steps): 4.1 min on 16 vCPUs (Intel Xeon).", "Our DFT code, r²SCAN single point with band energies (6 atoms, 972 k-points, bands at 375 k-points, spin-polarised): 33 s on 16 vCPUs (Intel Xeon).", "Our DFT code, r²SCAN single point with density of states (6 atoms, 288 k-points, 2,304-point k-mesh for the density of states, spin-polarised): 13 s on 16 vCPUs (Intel Xeon).", "Our DFT code, r²SCAN+SOC single point with density of states (6 atoms, 288 k-points, 2,304-point k-mesh for the density of states): 64 s on 16 vCPUs (Intel Xeon).", "Together these used 4.3 vCPU-hours."]}}